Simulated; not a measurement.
{"formula": "Fr3NbF7", "space_group": "Cm", "property": "band gap", "method": {"name": "HSE06, without phonons or spin–orbit coupling", "program": "dft", "known_error": "In our one test on a magnet of a 4d or 5d metal HSE06's gap was about 2 eV wider than the measured one, and in 44 magnetic insulators of 3d metals it missed by 0.7 eV on average."}, "notes": ["Spin–orbit coupling, which is left out, may change this gap.", "An atomic sphere holds only a third to three quarters of a 4d or 5d ion's spin.", "Coordinates of k are in the reciprocal axes of the conventional cell.", "The remaining notes are on the crystal's structure and ground state.", "Nearly all the compounds of Fr from which the hull is built are copies of like elements' compounds, so a missing competing phase is likelier than usual.", "r²SCAN can choose the wrong magnetic order, or give one to a crystal that really has none."], "caution": "The crystal's structure or ground state is in some doubt; see the notes after the results.", "structure": {"cell": {"a": 9.289, "b": 9.114, "c": 7.385, "beta": 123.77}, "sites": [["Fr", "2a", 0, 0, 0], ["Fr", "4b", 0.0036, 0.2606, 0.4933], ["Nb", "2a", 0.4591, 0, 0.9602], ["F", "2a", 0.1897, 0, 0.7621], ["F", "2a", 0.372, 0, 0.16], ["F", "2a", 0.6131, 0, 0.8432], ["F", "4b", 0.1317, 0.3522, 0.1811], ["F", "4b", 0.3884, 0.1978, 0.7967]], "relaxed_in": "r²SCAN", "starting_structure": "a guess, made by putting other elements into another crystal's structure, with its cell estimated from like compounds, by learned potentials and a fit to DFT's volumes"}, "values": {"band_gap_eV": 2.18, "gap_type": "direct", "valence_top_at": "zone-boundary point k = (0.5, 0.5, −0.5)", "conduction_bottom_at": "zone-boundary point k = (0.5, 0.5, −0.5)", "least_direct_gap_eV": 2.18, "band_gap_with_spin_orbit_eV": null, "sizes_of_the_largest_moments_within_atomic_spheres_μB": {"Nb": 0.52}}, "ground_state": {"method": "r²SCAN", "program": "dft", "energy_above_hull_meV_per_atom": 30, "band_gap_eV": 0.61, "band_gap_with_spin_orbit_eV": 0.61, "magnetic_order": "ferromagnetic", "kind_of_order_is_decided_in_this_method": false}, "notes_on_the_results": {"notes": ["Both edges belong to the majority spin.", "The conduction bands are as low at the zone-boundary point k = (0, 1, 0), to within 0.01 eV.", "HSE06 with spin–orbit coupling isn't set up here for magnets. The change that the coupling makes in r²SCAN would leave a gap of 2.18 eV, but what it does to this partly filled shell there needn't hold in HSE06.", "The remaining notes are on the crystal's structure and ground state.", "The magnetic order is undecided, since the lowest states are too close to rank with confidence."]}, "run_times": {"this_property": ["HSE06 single point with band energies (11 atoms, 32 k-points, bands at 3 k-points, spin-polarised): 51 s on 32 vCPUs (Intel Xeon)."]}}